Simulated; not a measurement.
{"material": "amorphous Si₇₇Ge₂₃ oxide", "family": "silicate glasses and oxynitrides", "design": {"base": "Si", "second": "Ge", "second_percent": 23, "third": null, "third_percent": 0, "fourth": null, "fourth_percent": 0, "nitrogen": 0}, "nominal_atomic_percent": {"Ge": 7.67, "O": 66.67, "Si": 25.67}, "method": "One cell of this glass, which learned potentials quenched from the melt and DFT then relaxed. One cell's values scatter about the glass's. Springs kept the hot anions from pairing. So fast a quench leaves more disorder than a real glass has, and the composition may really crystallise or unmix. VASP then calculated the cells in r²SCAN+rVV10 at one k-point, without spin. A cell counts as relaxed if no force is over 0.15 eV/Å. A learned potential proposes how the ions follow a strain or a field, and directions in which it slides are pinned. That can leave one cell's modulus a fifth too high. The moduli are Voigt's averages, an upper bound. Neighbours are counted within 1.32 times the cation's usual distance to its three nearest anions, and their means are over the cations. The mean bond length averages each kind of bond's median. The formation energy is from the elements' crystals and molecules, whose runs had their own cutoff and k-meshes, with no correction. The electrons' responses are plain r²SCAN's. The spectrum is of independent electrons on a finer mesh, with the empty bands raised by HSE06's shift. Tauc's line is fitted where α is 30,000 to 100,000 per cm, and no gap is given where it ends well below the cells' lowest transitions. The index is at 633 nm, from ε∞ in a finite field, with that spectrum's dispersion.", "check_against_measurements": {"summary": "Against measurements on dense films and bulk glasses of oxides and oxynitrides, this method's mean error, and its root-mean-square error in a change, were: density 1% low and 5% (45 cases); Young's modulus 18% low and 21% (29 cases); index 1% high and 3% (34 cases); dielectric constant κ 3% low and 37% (76 cases); Tauc gap 13% low and 23% (31 cases, and 1 with no value). Over amorphous materials of all sorts, they were 1% high and 2% for 50 bond lengths, and 1% high and 13% for 53 coordination numbers. No formation energy or thermal conductivity was compared.", "properties": {"density": {"bar": "met", "least_change_taken_as_resolved": "12%"}, "Young's modulus": {"bar": "missed, with an error in a change of 21% (23% among films), against a bar of 11% and 64% for predicting no change", "least_change_taken_as_resolved": "26%"}, "refractive index": {"bar": "missed, with an error in a change of 4.1% among films, against a bar of 3.5% and 19% for predicting no change", "least_change_taken_as_resolved": "7%"}, "dielectric constant κ": {"bar": "missed, with an error in a change of 37% (45% among films), against a bar of 15% and 90% for predicting no change", "least_change_taken_as_resolved": "57%"}, "Tauc gap": {"bar": "missed, with an error in a change of 23%, against a bar of 9% and 39% for predicting no change", "least_change_taken_as_resolved": "26%"}, "mean bond length": {"bar": "missed, with an error in a change of 2.7% among films, against a bar of 2% and 22% for predicting no change", "least_change_taken_as_resolved": "4%"}, "mean coordination number": {"bar": "missed, with an error in a change of 13% (15% among films), against a bar of 10% and 69% for predicting no change", "least_change_taken_as_resolved": "17%"}}}, "atoms_in_the_cell": {"Ge": 8, "O": 68, "Si": 26}, "density_g_per_cm3": 2.523, "youngs_modulus_gpa": 51.529, "mean_coordination": 3.971, "mean_bond_length_angstrom": 1.648, "formation_energy_ev_per_atom": -2.64, "bulk_modulus_gpa": 29.656, "shear_modulus_gpa": 21.286, "failures": [], "structure_from_the_learned_potential": {"cubic_cell_side_angstrom": 11.67, "positions_angstrom": {"Ge": [[8.91, 2.402, 9.83], [5.464, 5.353, 6.6], [8.457, 4.5, 5.913], [4.883, 8.231, 7.627], [3.137, 2.879, 3.843], [10.954, 10.516, 1.877], [2.886, 4.772, 1.542], [4.238, 0.924, 10.586]], "O": [[5.645, 6.973, 11.465], [4.943, 9.146, 4.037], [11.363, 6.728, 2.091], [8.28, 7.456, 11.211], [9.189, 10.29, 8.187], [3.749, 10.798, 5.698], [3.25, 5.764, 2.955], [5.491, 3.929, 7.584], [0.255, 7.478, 11.314], [0.533, 9.765, 0.956], [1.882, 9.289, 10.451], [10.185, 5.594, 0.084], [10.892, 9.74, 10.329], [4.982, 1.183, 6.52], [0.016, 10.707, 3.436], [1.702, 6.62, 4.779], [7.582, 9.416, 3.711], [5.88, 1.702, 2.504], [0.047, 11.147, 8.272], [4.494, 11.049, 9.704], [6.876, 2.134, 5.002], [6.94, 5.151, 5.566], [8.819, 7.228, 2.888], [7.076, 11.428, 9.341], [11.0, 8.526, 8.063], [8.547, 5.413, 9.709], [2.353, 0.683, 7.204], [10.63, 6.133, 4.505], [9.295, 3.554, 4.796], [4.857, 2.164, 9.45], [3.936, 8.172, 9.092], [2.728, 1.225, 11.217], [6.377, 9.304, 10.614], [1.379, 5.272, 0.683], [4.796, 3.449, 4.054], [7.636, 0.51, 6.909], [4.138, 5.697, 5.546], [5.927, 9.58, 7.968], [2.234, 4.066, 4.758], [7.385, 2.938, 9.162], [2.214, 9.785, 7.897], [1.571, 7.33, 8.714], [9.324, 0.988, 8.951], [4.45, 4.804, 0.718], [11.561, 8.5, 4.882], [5.611, 0.765, 0.062], [9.333, 2.198, 2.508], [5.837, 6.772, 7.525], [2.99, 1.365, 4.66], [3.846, 8.288, 6.223], [9.651, 4.796, 2.538], [5.76, 10.836, 2.266], [10.202, 3.465, 9.3], [0.822, 10.763, 5.854], [11.013, 5.974, 9.038], [6.285, 11.287, 4.834], [9.538, 9.51, 1.878], [9.04, 2.248, 11.554], [2.277, 9.305, 4.202], [7.288, 3.812, 3.106], [9.332, 4.941, 7.264], [7.859, 0.373, 1.343], [0.081, 6.476, 6.709], [5.589, 4.67, 10.086], [7.339, 5.117, 0.327], [7.045, 8.566, 1.415], [2.663, 3.12, 2.168], [10.5, 0.35, 1.138]], "Si": [[10.682, 9.971, 8.728], [5.901, 10.323, 9.449], [0.002, 6.197, 0.577], [8.877, 3.563, 3.173], [10.104, 6.274, 2.983], [2.41, 8.68, 9.06], [8.627, 5.873, 11.266], [0.455, 9.083, 11.18], [8.279, 8.697, 2.449], [5.73, 5.357, 11.535], [2.867, 5.551, 4.528], [6.812, 8.101, 11.561], [6.24, 0.493, 1.482], [8.273, 11.622, 8.298], [0.191, 6.949, 5.197], [9.18, 1.271, 1.173], [9.807, 4.946, 8.84], [1.367, 11.049, 7.346], [0.086, 7.111, 8.168], [6.439, 0.818, 5.873], [3.679, 9.361, 5.014], [6.145, 10.169, 3.685], [6.185, 2.758, 3.652], [0.772, 9.827, 4.558], [3.511, 0.663, 6.051], [5.809, 3.39, 9.124]]}}, "structure_relaxed_by_dft": {"cubic_cell_side_angstrom": 11.645, "positions_angstrom": {"Ge": [[8.879, 2.393, 9.754], [5.452, 5.36, 6.548], [8.4, 4.334, 5.919], [4.886, 8.232, 7.626], [3.122, 2.876, 3.864], [10.912, 10.507, 1.884], [2.895, 4.703, 1.494], [4.15, 0.961, 10.549]], "O": [[5.65, 6.928, 11.441], [4.917, 9.144, 4.066], [11.326, 6.71, 2.056], [8.273, 7.425, 11.2], [9.149, 10.219, 8.214], [3.743, 10.787, 5.75], [3.274, 5.72, 2.886], [5.424, 3.925, 7.518], [0.276, 7.439, 11.278], [0.516, 9.706, 1.005], [1.878, 9.285, 10.464], [10.176, 5.547, 0.05], [10.849, 9.695, 10.352], [4.973, 1.199, 6.542], [11.631, 10.742, 3.449], [1.736, 6.671, 4.679], [7.545, 9.422, 3.723], [5.896, 1.677, 2.563], [0.027, 11.121, 8.309], [4.469, 11.023, 9.714], [6.888, 2.18, 5.063], [6.95, 5.143, 5.563], [8.806, 7.215, 2.935], [7.066, 11.421, 9.367], [11.016, 8.503, 8.067], [8.543, 5.427, 9.638], [2.338, 0.698, 7.251], [10.668, 6.108, 4.484], [9.31, 3.5, 4.751], [4.901, 2.128, 9.393], [3.96, 8.185, 9.11], [2.626, 1.304, 11.075], [6.373, 9.283, 10.612], [1.375, 5.216, 0.669], [4.787, 3.435, 4.094], [7.608, 0.447, 6.899], [4.156, 5.737, 5.467], [5.93, 9.586, 7.968], [2.226, 4.101, 4.737], [7.399, 2.961, 8.993], [2.201, 9.771, 7.91], [1.608, 7.314, 8.735], [9.314, 0.975, 8.888], [4.461, 4.733, 0.676], [11.527, 8.509, 4.859], [5.511, 0.825, 0.095], [9.271, 2.179, 2.446], [5.829, 6.769, 7.497], [2.962, 1.377, 4.711], [3.811, 8.278, 6.243], [9.632, 4.783, 2.515], [5.704, 10.799, 2.247], [10.192, 3.453, 9.299], [0.797, 10.77, 5.884], [11.02, 5.94, 8.974], [6.242, 11.331, 4.786], [9.507, 9.488, 1.903], [8.936, 2.221, 11.48], [2.257, 9.353, 4.215], [7.27, 3.822, 3.116], [9.353, 4.856, 7.204], [7.797, 0.339, 1.302], [0.192, 6.497, 6.673], [5.608, 4.653, 10.014], [7.347, 5.06, 0.29], [7.029, 8.523, 1.435], [2.681, 3.066, 2.17], [10.441, 0.33, 1.08]], "Si": [[10.651, 9.927, 8.75], [5.881, 10.318, 9.464], [0.009, 6.153, 0.558], [8.862, 3.545, 3.141], [10.092, 6.254, 2.985], [2.426, 8.678, 9.08], [8.625, 5.84, 11.209], [0.454, 9.048, 11.189], [8.252, 8.672, 2.481], [5.739, 5.309, 11.478], [2.881, 5.574, 4.463], [6.803, 8.069, 11.55], [6.182, 0.497, 1.48], [8.247, 11.563, 8.295], [0.232, 6.96, 5.155], [9.112, 1.246, 1.12], [9.806, 4.921, 8.784], [1.348, 11.043, 7.383], [0.138, 7.089, 8.147], [6.421, 0.829, 5.885], [3.65, 9.362, 5.041], [6.104, 10.169, 3.679], [6.182, 2.765, 3.683], [0.745, 9.855, 4.569], [3.494, 0.679, 6.098], [5.8, 3.376, 9.039]]}}, "run_times": ["melt and quench on the learned potential PET-MAD-S 1.6 (with VASP's single points, to correct its pressure), 6 runs (99 to 102 atoms): 7,265 to 12,249 s each on 4 vCPUs (AMD EPYC).", "r²SCAN+rVV10 relaxation in VASP, 6 runs (99 to 102 atoms): 469 to 1,661 s each on 16 vCPUs (AMD EPYC, Intel Xeon).", "r²SCAN response to a field in VASP, 4 runs (99 to 102 atoms): 1,469 to 5,940 s each on 16 vCPUs (AMD EPYC, Intel Xeon).", "r²SCAN response to a field in VASP (again, by damped steps, as the Born charges had missed their sum rule), 2 runs (102 atoms): 2,404 to 3,874 s each on 16 vCPUs (AMD EPYC).", "r²SCAN+rVV10 force constants in VASP, 4 runs (99 to 102 atoms): 943 to 1,497 s each on 16 vCPUs (AMD EPYC, Intel Xeon).", "r²SCAN+rVV10 elastic constants in VASP, 6 runs (99 to 102 atoms): 1,738 to 3,007 s each on 16 vCPUs (AMD EPYC, Intel Xeon).", "HSE06 levels in VASP, 4 runs (99 to 102 atoms): 208 to 281 s each on 16 vCPUs (AMD EPYC, Intel Xeon).", "r²SCAN optical spectrum in VASP, 4 runs (99 to 102 atoms): 490 to 808 s each on 16 vCPUs (AMD EPYC, Intel Xeon)."]}